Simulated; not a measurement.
{"formula": "RbSnCl2F", "space_group": "P2_1/m", "property": "spin–orbit splittings at the band edges", "method": {"name": "r²SCAN with spin–orbit coupling", "program": "dft", "known_error": "In our tests on 11 semiconductors with no atom heavier than tellurium, r²SCAN's split-off energies were typically 5% under the measured ones (in Carrier and Wei, arXiv:cond-mat/0403409), while its gaps are usually too narrow, and its spin splittings have had only one test against measurement (Sakano et al., arXiv:1205.3005)."}, "notes": ["The bands, and so the gap, were made self-consistent with spin–orbit coupling, with no atom moved.", "The crystal has an inversion, which with time reversal keeps every level twofold, so no band's spins are split.", "Coordinates of k are in the reciprocal axes of the conventional cell.", "The remaining notes are on the crystal's structure and ground state.", "The gap of a halide in r²SCAN+rVV10 is typically 25 to 35% too narrow, by our tests."], "structure": {"cell": {"a": 7.964, "b": 4.156, "c": 7.996, "beta": 106.48}, "sites": [["Rb", "2e", 0.1624, 0.25, 0.3471], ["Sn", "2e", 0.64, 0.25, 0.1684], ["Cl", "2e", 0.1455, 0.25, 0.8964], ["Cl", "2e", 0.5171, 0.25, 0.6884], ["F", "2e", 0.8209, 0.25, 0.4069]], "relaxed_in": "r²SCAN+rVV10", "starting_structure": "a guess, made by putting other elements into another crystal's structure, and relaxing or resizing it with learned potentials"}, "values": {"r²SCAN_gap_without_the_coupling_eV": 3.45, "r²SCAN_gap_with_the_coupling_eV": 3.42, "valence_top_at": "near k = (0.5, 0.24, −0.5)", "conduction_bottom_at": "zone-boundary point k = (0.5, 0, −0.5)", "valence_spin_splitting_meV": 0, "valence_spin_splitting_coefficient_α_eV_Å": 0, "conduction_spin_splitting_meV": 0, "conduction_spin_splitting_coefficient_α_eV_Å": 0}, "ground_state": {"method": "r²SCAN+rVV10", "program": "dft", "energy_above_hull_meV_per_atom": 0, "magnetic_order": "none"}, "notes_on_the_results": {"notes": ["Without the coupling, neither edge is a threefold level that lies clear of the other bands, so no split-off energy is given.", "The remaining notes are on the crystal's structure and ground state.", "The crystal's relaxation began in space group P-1 with 10 atoms in the primitive cell, and ended within 0.03 Å of the higher symmetry of space group P2_1/m."]}, "run_times": {"this_property": ["r²SCAN single point (10 atoms, 36 k-points): 12 s on 4 vCPUs (Intel Xeon).", "r²SCAN single point (10 atoms, 160 k-points): 17 s on 16 vCPUs (Intel Xeon).", "r²SCAN single point with band energies, 2 runs (10 atoms, 36 k-points): 7 s (bands at 85 k-points) and 10 s (bands at 176 k-points) on 16 vCPUs.", "r²SCAN single point with band energies, 3 runs (10 atoms, 36 k-points): from 19 s to 24 s (both of those: bands at 34 k-points) on 4 vCPUs (Intel Xeon), summing to 67 s.", "r²SCAN+SOC single point with band energies (10 atoms, 36 k-points, with a search for the band edges over many further k-points): 15 s on 16 vCPUs (Intel Xeon).", "Together these used 18 vCPU-minutes."]}}